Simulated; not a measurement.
{"formula": "HfZr5Ru4", "space_group": "P4/mmm", "property": "electric field gradients and quadrupole couplings", "method": {"name": "r²SCAN", "program": "dft", "known_error": "In our tests on 74 crystals, 83 quadrupole couplings of various elements lay typically 10% from the measured ones, and within 25% four times in five, though small ones can be far off."}, "notes": ["The gradients are for atoms at rest. Vzz is the tensor's principal value of largest size. A coupling is the size of eQVzz/h, for the isotope's tabulated quadrupole moment Q (Stone, IAEA, INDC(NDS)-0833, 2021). A site's number counts its element's sites in the structure's order.", "Spin–orbit coupling is left out, which can move the gradients at and beside Hf. In our tests it moved some heavy elements' by next to nothing, and Bi's in Bi₂Se₃ by over half."], "structure": {"cell": {"a": 3.263, "c": 17.227}, "sites": [["Hf", "1a", 0, 0, 0], ["Zr", "1d", 0.5, 0.5, 0.5], ["Zr", "2h", 0.5, 0.5, 0.1216], ["Zr", "2h", 0.5, 0.5, 0.3103], ["Ru", "2g", 0, 0, 0.2169], ["Ru", "2g", 0, 0, 0.4055]], "relaxed_in": "r²SCAN", "starting_structure": "a calculated one from the Alexandria database"}, "values": {"sites": {"Hf": {"Vzz_1e21_V_per_m2": 15.6, "asymmetry": 0.0, "Vzz_axis": "along c", "isotope": "177Hf", "quadrupole_coupling_size_MHz": 1275, "highest_NQR_line_MHz": 273}, "Zr1": {"Vzz_1e21_V_per_m2": -0.29, "asymmetry": 0.0, "isotope": "91Zr", "quadrupole_coupling_size_MHz": 1.24, "highest_NQR_line_MHz": 0.372}, "Zr2": {"Vzz_1e21_V_per_m2": 0.92, "asymmetry": 0.0, "isotope": "91Zr", "quadrupole_coupling_size_MHz": 3.93, "highest_NQR_line_MHz": 1.18}, "Zr3": {"Vzz_1e21_V_per_m2": -0.09, "asymmetry": 0.0, "isotope": "91Zr", "quadrupole_coupling_size_MHz": 0.362, "highest_NQR_line_MHz": 0.109}, "Ru1": {"Vzz_1e21_V_per_m2": -0.23, "asymmetry": 0.0, "isotope": "101Ru", "quadrupole_coupling_size_MHz": 2.51, "highest_NQR_line_MHz": 0.752}, "Ru2": {"Vzz_1e21_V_per_m2": null}}}, "ground_state": {"method": "r²SCAN", "program": "dft", "energy_above_hull_meV_per_atom": 46, "magnetic_order": "none"}, "notes_on_the_results": {"notes": ["In 10²¹ V/m², Vzz comes out as −0.33 (asymmetry 0.00) at Ru2. That isn't given as a value, since it changes much with the k-points.", "At Zr1, Zr2, Zr3 and Ru1, a coarser mesh of k-points may change the gradient by up to a quarter, or by 0.04 × 10²¹ V/m² where it is small."]}, "run_times": {"this_property": ["r²SCAN single point with electric field gradients (10 atoms, 2,166 k-points): 12 s on 16 vCPUs (AMD EPYC).", "r²SCAN single point with electric field gradients (10 atoms, 1,024 k-points): 28 s on 4 vCPUs (AMD EPYC).", "Together these used 5.1 vCPU-minutes."]}}